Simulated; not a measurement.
{"formula": "TaMo2Se4S2", "space_group": "R3m", "property": "band gap", "method": {"name": "HSE06, without phonons or spin–orbit coupling", "program": "our DFT code", "known_error": "In our tests HSE06 left no gap in two magnets that are measured to have one of about 1 eV or more."}, "notes": ["The calculation keeps the crystal's symmetry, so it could miss a gap that needs orbitals or charges to order, or atoms to pair.", "Spin–orbit coupling, which is left out, can open a gap in a partly filled 4d or 5d shell.", "An atomic sphere holds only a third to three quarters of a 4d or 5d ion's spin."], "caution": "The crystal's structure or ground state is in some doubt; see the notes after the results.", "structure": {"cell": {"a": 3.314, "c": 57.361}, "sites": [["Ta", "3a", 0, 0, 0], ["Mo", "3a", 0, 0, 0.2238], ["Mo", "3a", 0, 0, 0.444], ["Se", "3a", 0, 0, 0.0818], ["Se", "3a", 0, 0, 0.1394], ["Se", "3a", 0, 0, 0.5283], ["Se", "3a", 0, 0, 0.5859], ["S", "3a", 0, 0, 0.3062], ["S", "3a", 0, 0, 0.3605]], "relaxed_in": "r²SCAN+rVV10", "starting_structure": "a calculated one from the Alexandria database"}, "values": {"band_gap_eV": 0.0, "sizes_of_the_largest_moments_within_atomic_spheres_μB": {"Ta": 0.38}}, "ground_state": {"method": "r²SCAN+rVV10", "program": "our DFT code", "energy_above_hull_meV_per_atom": 0, "band_gap_eV": 0.0, "band_gap_with_spin_orbit_eV": 0.0, "magnetic_order": "ferromagnetic", "kind_of_order_is_decided_in_this_method": false}, "repeats": [{"of": "relaxation and ground state", "report": ["VASP relaxed TaMo₂Se₄S₂ again in r²SCAN+rVV10, from our DFT code's structure but with its own starting spins, with VASP's own PAW files and energies of the elements. Our DFT code's values are in brackets.", "It has space group R3m, with a = 3.316 Å (3.314 Å), c = 57.422 Å (57.361 Å), and no atom shifted by more than 0.004 Å within the cell.", "Formation energy: −0.908 eV per atom (−0.909).", "Volume: 20.25 Å³ per atom (20.21).", "Gap in HSE06: 0.00 eV (0.00).", "Gap in r²SCAN+rVV10: 0.00 eV (0.00).", "Net moment: 0.58 μB per formula unit (0.58).", "Largest site moment: 0.26 μB (0.26).", "Magnetism: undecided, since the lowest states are too close to rank with confidence. One has opposed spins and no net moment, and the results here are for another, which is ferromagnetic, with a net moment of 0.58 μB per formula unit (μ₀M = 0.037 T). The moments within atomic spheres, whose radii are about 0.4 of each atom's shortest bond and so grow with it, are Ta 0.26 μB. DFT often gives a metal weak moments that the real one lacks, so these may not be real.", "No state is clearly lower than this one, of those found from 13 collinear starts. With each relaxed and with the full k-points, the best other state, in which the share of Ta–Ta pairs that are opposed is all at 19.24 Å, lies 1.6 meV per Ta lower. That is within these runs' error, and here parallel spins are shown. One rougher run, whose opposed spins are slight within the atomic spheres, ended 1.1 meV per Ta above parallel spins, and isn't counted among the other states.", "The written symmetry leaves electrons in a partly filled degenerate level, so strains that split it were tried too, and led to this state. The crystal then relaxed back to that symmetry, or nearly."], "run_times": {"this_calculation": ["The learned potential PET-OMat, finite-difference Hessian to precondition DFT's relaxation, 9 runs: from 8 s to 15 s (both of those: 9 atoms) on 4 vCPUs (AMD EPYC), summing to 98 s.", "Our DFT code, HSE06 single point with band energies (9 atoms, 16 k-points, bands at 3 k-points, spin-polarised): 32 s on 16 vCPUs (AMD EPYC)."]}}, {"of": "a hybrid functional", "report": ["VASP repeated HSE06 on the ground state's structure, at the same band edges, and found no gap. It isn't counted as a half-metal in HSE06: the minority spin has a gap of -0.30 eV, but the Fermi level lies at or beyond its upper edge.", "Moments in HSE06: Ta 0.40 (0.26 before) μB, with a net moment of 0.86 μB per formula unit. This run's coarser k-mesh can itself move a metal's moments by about 0.05 μB."], "run_times": {"this_calculation": ["Our DFT code, HSE06 single point with band energies (9 atoms, 16 k-points, bands at 3 k-points, spin-polarised): 36 s on 16 vCPUs (AMD EPYC)."]}}], "notes_on_the_results": {"notes": ["Neither spin has a gap at the Fermi level in HSE06.", "The remaining notes are on the crystal's structure and ground state.", "The crystal's relaxation moved far from the starting structure.", "The crystal's relaxation began in space group P3m1 with 9 atoms in the primitive cell, and didn't keep that symmetry.", "The magnetic order is undecided, since the lowest states are too close to rank with confidence. DFT often gives a metal weak moments that the real one lacks, so this one's may not be real."]}, "run_times": {"this_property": ["Our DFT code, HSE06 single point with band energies, 2 runs (9 atoms, 100 k-points, bands at 7 k-points, spin-polarised): 1.9 to 2.0 min each on 16 vCPUs (AMD EPYC).", "Our DFT code, PBEsol+U single point, 2 runs (9 atoms, 21 k-points, spin-polarised): 27 to 48 s each on 4 vCPUs (AMD EPYC).", "Our DFT code, PBEsol+U search for the lowest filling of the orbitals (9 atoms, 21 k-points, spin-polarised, light settings): 2.2 min on 4 vCPUs (AMD EPYC).", "Our DFT code, PBEsol+U single point, 2 runs (9 atoms, 21 k-points, spin-polarised): 14 to 15 s each on 4 vCPUs (AMD EPYC).", "Together these used 78 vCPU-minutes."]}}